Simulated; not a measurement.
{"formula": "InBi", "space_group": "P6_3mc", "property": "plasma frequency and Fermi velocity", "method": {"name": "r²SCAN+rVV10", "program": "The DFT code and BoltzTraP2 26.3.1", "known_error": "In our tests on 28 metals, its plasma frequencies missed the measured ones by 13% in the median and were mostly too high, most of all in the magnets Fe and FeSn, at 1.7 and 2.6 times the measured."}, "notes": ["BoltzTraP2 interpolated the bands from 12792 irreducible k-points. The sums over the Fermi surface are at 300 K, without spin–orbit coupling. The plasma frequency is Drude's, unscreened. All electrons are taken to have one mean free path λ, which isn't calculated. Correlations that make electrons heavier are left out."], "caution": "Some of these results are doubtful; see the notes after them.", "values": {"plasma_frequency_eV": 0.43, "rms_fermi_velocity_1e5_m_per_s": 3.51, "resistivity_times_mean_free_path_1e-16_ohm_m2": null, "lowest_plasma_frequency_eV": 0.22, "highest_plasma_frequency_eV": 0.5, "resistivity_times_mean_free_path_along_best_axis_1e-16_ohm_m2": 891, "resistivity_times_mean_free_path_along_worst_axis_1e-16_ohm_m2": null}, "structure": {"cell": {"a": 4.734, "c": 7.799}, "sites": [["In", "2b", "1/3", "2/3", 0], ["Bi", "2b", "1/3", "2/3", 0.374]], "relaxed_in": "r²SCAN+rVV10", "starting_structure": "a calculated one from the Alexandria database"}, "ground_state": {"method": "r²SCAN+rVV10", "program": "dft", "energy_above_hull_meV_per_atom": 15, "magnetic_order": "none"}, "notes_on_the_results": {"notes": ["The plasma frequency is 0.50 eV in the ab plane and 0.22 along c, with a root mean square of 0.43. On their own k-mesh, these sums have 0.021 states per eV and atom at the Fermi level.", "The resistivity times λ is 891 × 10⁻¹⁶ Ω m² in the ab plane and 2700 along c, with a harmonic mean of 1100. A product of over 999 isn't given as a value, since it is only rough, and the k-mesh's noise can make it far too low.", "These figures aren't quite converged: between the two densest k-meshes that were used, the lowest, the middle and the highest plasma frequency differ by 0.00, 0.03 and 0.03 eV, and their root mean square by 5%.", "In this method it has few carriers, whose number rests on a slight overlap of the bands, so these figures are only rough.", "The remaining notes are on the crystal's structure and ground state.", "The crystal lies 15 meV per atom above another structure of this formula, one from the Materials Project in space group F-43m.", "The ground state's bands, in r²SCAN+rVV10, touch or overlap only slightly, and that functional can close a real gap."]}, "run_times": {"this_property": ["r²SCAN+rVV10 single point with band energies, 2 runs (4 atoms, 405 k-points): 12 s (bands at 56 k-points) and 14 s (bands at 120 k-points) on 4 vCPUs (AMD EPYC).", "r²SCAN+rVV10 single point with band energies, 15 runs (4 atoms, 405 k-points): from 6 s (bands at 294 k-points) to 44 s (bands at 3,198 k-points) on 16 vCPUs (AMD EPYC), summing to 5.0 min.", "BoltzTraP2, band interpolation and Boltzmann transport, 5 runs (4 atoms, 4 bands): from 3 s (120 irreducible k-points) to 26 s (1,872 irreducible k-points) on 4 vCPUs (AMD EPYC), summing to 43 s.", "BoltzTraP2, band interpolation and Boltzmann transport, 2 runs (4 atoms, 4 bands): 2.8 min (4,607 irreducible k-points) and 21 min (12,792 irreducible k-points) on 32 vCPUs (AMD EPYC).", "Together these used 14 vCPU-hours."]}}